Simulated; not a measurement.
{"series": "added S, on bare Al(111)", "what_changes": "the coverage", "about": "These values are gathered from the members' own records, and the series may have further members that aren't given here. A pair of members is compared in the methods that have both. The methods disagree on it if two put it in opposite orders, each by more than any stated margin, and it's otherwise too close to tell if one is within that margin. Signs are counted likewise. A percentage is null where the mean size is within the margin. Agreement between methods doesn't show that they're right.", "quantities": [{"quantity": "the mean energy of 1/2 S₂(g) → S(surface), in eV", "methods_and_checks": ["r²SCAN+rVV10, on the lowest structures that a search on learned potentials and DFT's relaxations found. A mean or a change counts from the starting surface. RPBE and rev-vdW-DF2 are single points on the r²SCAN+rVV10 structures and lattice, and of those only rev-vdW-DF2 has dispersion. The cell keeps the untreated lattice, so a modified layer can be strained. Energies have no zero-point, thermal or spin–orbit terms, and none is a barrier. Against measurements, r²SCAN+rVV10 overbound atoms on metals by a mean 12% of their bonds (28% for halogens), where RPBE erred by 5%, and its shifts of levels were off by 38%. Both missed our marks."], "members": [{"member": "1.2 per nm², or 1/12 for each (1×1) cell of the unreconstructed face", "note": "The added atoms lie on the surface, and break none of its back bonds.", "r²SCAN+rVV10": -2.76, "RPBE": -2.2, "rev-vdW-DF2": -2.6}, {"member": "3.6 per nm², or 1/4 for each (1×1) cell of the unreconstructed face", "note": "The added atoms lie on the surface, and break none of its back bonds.", "r²SCAN+rVV10": -2.76, "RPBE": -2.2, "rev-vdW-DF2": -2.6}, {"member": "4.8 per nm², or 1/3 for each (1×1) cell of the unreconstructed face", "note": "The added atoms lie on the surface, and break none of its back bonds.", "r²SCAN+rVV10": -2.64, "RPBE": -2.08, "rev-vdW-DF2": -2.48}, {"member": "7.3 per nm², or 1/2 for each (1×1) cell of the unreconstructed face", "note": "Back bonds broken in the cell: 12. Added atoms that lie beneath a neighbour: 1. Atoms other than H, N, O, S and halogens that lie over 1.2 Å from the starting places that they best match: 2 Al (up to 2.2 Å; 2 lifted by over 1.5 Å, and at most 2.1).", "r²SCAN+rVV10": -2.58, "RPBE": -2.03, "rev-vdW-DF2": -2.5}, {"member": "10.9 per nm², or 3/4 for each (1×1) cell of the unreconstructed face", "note": "Back bonds broken in the cell: 45. Added atoms that lie beneath a neighbour: 2. Atoms other than H, N, O, S and halogens that lie over 1.2 Å from the starting places that they best match: 7 Al (up to 3.5 Å; 7 lifted by over 1.5 Å, and at most 2.5).", "r²SCAN+rVV10": -2.58, "RPBE": -2.06, "rev-vdW-DF2": -2.55}, {"member": "14.5 per nm², or 1 for each (1×1) cell of the unreconstructed face", "note": "Back bonds broken in the cell: 51. Added atoms that lie beneath a neighbour: 5. Atoms other than H, N, O, S and halogens that lie over 1.2 Å from the starting places that they best match: 8 Al (up to 4.5 Å; 7 lifted by over 1.5 Å, and at most 3.2). With so many moved, another matching of the atoms could give far fewer broken and new bonds. New bonds among the surface's own atoms: 1 Al–Al.", "r²SCAN+rVV10": -2.64, "RPBE": -2.09, "rev-vdW-DF2": -2.59}], "agreement": {"margin": 0.03, "all methods": {"on_each_member's_sign": {"agree": 6, "disagree": 0}, "on_each_pair's_order": {"agree": 7, "disagree": 1, "too_close_to_tell": 7}}, "RPBE against r²SCAN+rVV10": {"on_each_member's_sign": {"agree": 6, "disagree": 0}, "on_each_pair's_order": {"agree": 10, "disagree": 0, "too_close_to_tell": 5}, "mean_difference": 0.55, "mean_absolute_difference_as_percent_of_the_mean_size": 20.7, "mean_absolute_difference_in_changes_between_members_as_percent_of_their_mean_size": 16.7}, "rev-vdW-DF2 against r²SCAN+rVV10": {"on_each_member's_sign": {"agree": 6, "disagree": 0}, "on_each_pair's_order": {"agree": 8, "disagree": 1, "too_close_to_tell": 6}, "mean_difference": 0.107, "mean_absolute_difference_as_percent_of_the_mean_size": 4.0, "mean_absolute_difference_in_changes_between_members_as_percent_of_their_mean_size": 73.6}}}, {"quantity": "the change of the work function, in eV", "methods_and_checks": [{"for": ["1.2 per nm², or 1/12 for each (1×1) cell of the unreconstructed face", "3.6 per nm², or 1/4 for each (1×1) cell of the unreconstructed face", "4.8 per nm², or 1/3 for each (1×1) cell of the unreconstructed face"], "about": "r²SCAN+rVV10, on the lowest structures that a search on learned potentials and DFT's relaxations found. A mean or a change counts from the starting surface. RPBE and rev-vdW-DF2 are single points on the r²SCAN+rVV10 structures and lattice, and of those only rev-vdW-DF2 has dispersion. The cell keeps the untreated lattice, so a modified layer can be strained. Energies have no zero-point, thermal or spin–orbit terms, and none is a barrier. Against measurements, r²SCAN+rVV10 overbound atoms on metals by a mean 12% of their bonds (28% for halogens), where RPBE erred by 5%, and its shifts of levels were off by 38%. Both missed our marks."}, {"for": ["7.3 per nm², or 1/2 for each (1×1) cell of the unreconstructed face", "10.9 per nm², or 3/4 for each (1×1) cell of the unreconstructed face", "14.5 per nm², or 1 for each (1×1) cell of the unreconstructed face"], "about": "r²SCAN+rVV10, on the lowest structures that a search on learned potentials and DFT's relaxations found. A mean or a change counts from the starting surface. RPBE and rev-vdW-DF2 are single points on the r²SCAN+rVV10 structures and lattice, and of those only rev-vdW-DF2 has dispersion. The cell keeps the untreated lattice, so a modified layer can be strained. Energies have no zero-point, thermal or spin–orbit terms, and none is a barrier. Against measurements, r²SCAN+rVV10 overbound atoms on metals by a mean 12% of their bonds (28% for halogens), where RPBE erred by 5%, and its shifts of levels were off by 38%. Both missed our marks. A rebuilt layer's shift of levels depends on the structure that its search ended in, which all the methods share. In 76 such layers a second search moved it by a mean 22% (0.24 eV) in r²SCAN+rVV10, and by up to 2 eV, with a change of sign. It moved 78 plain overlayers' shifts by a mean 4%, and seven of those by 0.05 to 0.5 eV."}], "members": [{"member": "1.2 per nm², or 1/12 for each (1×1) cell of the unreconstructed face", "r²SCAN+rVV10": 0.13, "RPBE": 0.13, "rev-vdW-DF2": 0.14}, {"member": "3.6 per nm², or 1/4 for each (1×1) cell of the unreconstructed face", "r²SCAN+rVV10": 0.38, "RPBE": 0.39, "rev-vdW-DF2": 0.41}, {"member": "4.8 per nm², or 1/3 for each (1×1) cell of the unreconstructed face", "r²SCAN+rVV10": 0.54, "RPBE": 0.54, "rev-vdW-DF2": 0.57}, {"member": "7.3 per nm², or 1/2 for each (1×1) cell of the unreconstructed face", "r²SCAN+rVV10": 0.73, "RPBE": 0.73, "rev-vdW-DF2": 0.76}, {"member": "10.9 per nm², or 3/4 for each (1×1) cell of the unreconstructed face", "r²SCAN+rVV10": 0.36, "RPBE": 0.37, "rev-vdW-DF2": 0.44}, {"member": "14.5 per nm², or 1 for each (1×1) cell of the unreconstructed face", "r²SCAN+rVV10": -0.13, "RPBE": -0.07, "rev-vdW-DF2": 0.0}], "agreement": {"margin": 0.03, "all methods": {"on_each_member's_sign": {"agree": 5, "disagree": 0, "too_close_to_tell": 1}, "on_each_pair's_order": {"agree": 14, "disagree": 0, "too_close_to_tell": 1}}, "RPBE against r²SCAN+rVV10": {"on_each_member's_sign": {"agree": 6, "disagree": 0}, "on_each_pair's_order": {"agree": 14, "disagree": 0, "too_close_to_tell": 1}, "mean_difference": 0.0133, "mean_absolute_difference_as_percent_of_the_mean_size": 3.5, "mean_absolute_difference_in_changes_between_members_as_percent_of_their_mean_size": 6.1}, "rev-vdW-DF2 against r²SCAN+rVV10": {"on_each_member's_sign": {"agree": 5, "disagree": 0, "too_close_to_tell": 1}, "on_each_pair's_order": {"agree": 14, "disagree": 0, "too_close_to_tell": 1}, "mean_difference": 0.0517, "mean_absolute_difference_as_percent_of_the_mean_size": 13.7, "mean_absolute_difference_in_changes_between_members_as_percent_of_their_mean_size": 13.5}}}, {"quantity": "the energy to take off Al(g), in eV", "methods_and_checks": ["r²SCAN+rVV10. Each value is one local removal from the lowest structure that a search found, with ligands from within 5 Å. What stays behind was only relaxed, so a value is an upper bound, and can jump by several eV between members with the atom that was within reach and how well its hole heals. All the methods share those structures, so their agreement doesn't make such a jump a trend in etching. None has been checked against a measurement. RPBE and rev-vdW-DF2 are single points on the r²SCAN+rVV10 structures and lattice, and of those only rev-vdW-DF2 has dispersion. The cell keeps the untreated lattice, so a modified layer can be strained. Energies have no zero-point, thermal or spin–orbit terms, and none is a barrier."], "members": [{"member": "1.2 per nm², or 1/12 for each (1×1) cell of the unreconstructed face", "note": "Bonds cut: 7 Al–Al and 1 Al–S.", "r²SCAN+rVV10": 4.48, "RPBE": 3.8, "rev-vdW-DF2": 3.96}, {"member": "3.6 per nm², or 1/4 for each (1×1) cell of the unreconstructed face", "note": "Bonds cut: 9 Al–Al and 1 Al–S.", "r²SCAN+rVV10": 4.58, "RPBE": 3.82, "rev-vdW-DF2": 3.98}, {"member": "4.8 per nm², or 1/3 for each (1×1) cell of the unreconstructed face", "note": "Bonds cut: 9 Al–Al and 1 Al–S.", "r²SCAN+rVV10": 4.28, "RPBE": 3.56, "rev-vdW-DF2": 3.74}, {"member": "7.3 per nm², or 1/2 for each (1×1) cell of the unreconstructed face", "note": "Bonds cut: 7 Al–Al and 1 Al–S.", "r²SCAN+rVV10": 4.02, "RPBE": 3.3, "rev-vdW-DF2": 3.56}, {"member": "10.9 per nm², or 3/4 for each (1×1) cell of the unreconstructed face", "note": "Bonds cut: 7 Al–Al.", "r²SCAN+rVV10": 4.42, "RPBE": 3.75, "rev-vdW-DF2": 4.0}, {"member": "14.5 per nm², or 1 for each (1×1) cell of the unreconstructed face", "note": "Bonds cut: 6 Al–Al and 1 Al–S.", "r²SCAN+rVV10": 3.9, "RPBE": 3.29, "rev-vdW-DF2": 3.6}], "agreement": {"margin": 0.03, "all methods": {"on_each_member's_sign": {"agree": 6, "disagree": 0}, "on_each_pair's_order": {"agree": 11, "disagree": 2, "too_close_to_tell": 2}}, "RPBE against r²SCAN+rVV10": {"on_each_member's_sign": {"agree": 6, "disagree": 0}, "on_each_pair's_order": {"agree": 13, "disagree": 0, "too_close_to_tell": 2}, "mean_difference": -0.693, "mean_absolute_difference_as_percent_of_the_mean_size": 16.2, "mean_absolute_difference_in_changes_between_members_as_percent_of_their_mean_size": 19.1}, "rev-vdW-DF2 against r²SCAN+rVV10": {"on_each_member's_sign": {"agree": 6, "disagree": 0}, "on_each_pair's_order": {"agree": 11, "disagree": 2, "too_close_to_tell": 2}, "mean_difference": -0.473, "mean_absolute_difference_as_percent_of_the_mean_size": 11.1, "mean_absolute_difference_in_changes_between_members_as_percent_of_their_mean_size": 39.0}}}]}